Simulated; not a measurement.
{"material": "amorphous SiO₂/largely crystalline HfO₂ with an oxide layer of 75% Th and 25% Mo", "family": "dipole layers between amorphous silica and largely crystalline hafnia", "design": {"dopant": "Mo", "codopant": "Th", "share": 75}, "added_cations_1e14_per_cm2": {"Mo": 1.81, "Th": 5.44}, "method": "Learned potentials made this structure. NEP89 quenched the two films, and PET-MAD relaxed them, and then, with every mass set to 25 u, melted the middle of the stack at 5000 K, held it at 3200 K for 4.5 ps, cooled it to 1400 K in 9 ps and then to 100 K, and relaxed it. r²SCAN at 500 eV (PAW, Γ point, dipole correction) then relaxed it for up to 12 steps, towards 0.12 eV/Å. Atoms tagged 0 stayed where the potentials put them, and those tagged 2 moved as one body. The undoped stacks' and crystalline oxides' values were calculated beforehand in the DFT code, with the same PAW files. A threshold shift is the vacuum step of a blank, which is the same stack with a layer of HfO₂, less this stack's.", "check_against_measurements": "This method missed its check: for six elements, differences between mean shifts were 0.32 V off, where 0.25 was allowed and predicting no change gives 0.44. That supports a large change's direction, and not its size. The other quantities are unchecked. No measured shift was compared for Mo. No measured shift was compared for Th.", "limits": "There is no silicon channel, gate metal or fixed charge, and the layer was put at the interface by hand. The potentials have no explicit long-range electrostatics. PET-MAD's energies favour large dipoles more than r²SCAN's do, so it probably exaggerates differences between layers. The slab's free faces can set its gap. The melt's height is fixed by an assumed volume for each oxide, which the added thickness mostly repeats.", "note": "This is one small glass. Its step scatters from glass to glass by 0.6 to 1.2 V, depending on the layer, so only the mean of many is a prediction. A state's shares are as the DFT code divides it among the atoms, and another division would give other shares.", "zero_of_the_shifts": "The blank only adds HfO₂ to HfO₂, which should shift nothing, yet its vacuum step lies 0.26 ± 0.05 V from that of the stack with no layer, for an unknown cause. So the zero of these shifts is unsure by about that much, and those from the blank were mostly more negative than the measured ones.", "threshold_shift_of_all_cells_V": {"mean": -0.302, "standard_error": 0.068, "cells": 125, "mean_from_the_stack_with_no_layer": -0.033}, "r2SCAN": {"vacuum_step_hafnia_less_silica_eV": -0.971, "slab_gap_eV": 2.585, "highest_filled_state_shares": {"Si": 0.0, "O": 0.93, "Hf": 0.02, "Th": 0.04, "Mo": 0.0}, "lowest_empty_state_shares": {"Si": 0.01, "O": 0.36, "Hf": 0.02, "Th": 0.02, "Mo": 0.59}, "threshold_shift_V": -0.569, "largest_force_left_eV_per_angstrom": 0.099, "dopants": {"Mo": {"effective_coordination_number": 4.4, "oxygen_bond_angstrom": 1.808, "share_of_its_oxygens_on_Si": 0.11, "share_of_its_oxygens_on_Hf": 0.56}, "Th": {"effective_coordination_number": 6.03, "oxygen_bond_angstrom": 2.36, "share_of_its_oxygens_on_Si": 0.3, "share_of_its_oxygens_on_Hf": 0.63}}, "Si_O_Si_bridges": 43, "oxygens_on_one_Si": 10, "O_O_bonds": 0}, "structure_from_the_learned_potentials": {"cell_angstrom": [10.5, 10.5, 31.0], "elements": "Si O Si O O O O Si Si Si O Si Si O O O O O Si O O O Si Si O O Si O O Si Si O Si O O O O O Si O O Si O O O O O Si Si O O O O Si Si O O O O O O Si Si O O O O Si O Si O O O Hf Hf O Hf Hf O Hf Hf O O O O O O O O O Hf Hf Hf O O O O O O O Hf Hf Hf Hf O O O O Hf O O O Hf O O Hf O O O O O Hf O O O O O Hf O O O O Hf O Hf Hf Hf Hf O O O O O Hf O O O O Th O O O O O O O Mo O O Mo O O O Th Th Th O Th Th O", "tags": "11111001000011011001110101010110000100111000010100101100000111001011101122211121121121111122211112121112121211111212221211212212111211111211122111111111111111111111111111", "positions_angstrom": [[6.687, 6.416, 10.287], [8.676, 8.912, 12.582], [2.83, 3.566, 10.662], [3.994, 2.771, 9.818], [7.19, 0.367, 10.213], [4.228, 0.771, 6.42], [3.615, 0.023, 8.775], [9.749, 6.605, 10.423], [8.544, 1.323, 6.536], [1.654, 8.799, 7.04], [7.317, 7.693, 6.517], [6.32, 3.353, 6.572], [6.761, 4.758, 13.056], [6.407, 2.697, 10.721], [10.498, 6.438, 8.961], [6.337, 5.63, 11.71], [9.872, 5.105, 11.05], [3.289, 8.769, 6.871], [4.272, 9.977, 7.39], [8.176, 7.023, 10.707], [0.471, 9.968, 12.781], [7.357, 5.735, 14.18], [1.027, 1.058, 6.252], [5.52, 3.148, 9.465], [3.034, 5.487, 8.437], [6.371, 8.4, 13.675], [7.544, 6.204, 7.16], [0.053, 7.831, 11.134], [8.376, 9.32, 8.4], [6.331, 1.173, 11.351], [9.687, 4.076, 12.284], [3.107, 3.1, 7.546], [0.102, 6.146, 7.382], [7.594, 2.522, 5.988], [7.888, 10.376, 6.12], [0.72, 2.597, 14.848], [9.104, 5.886, 6.853], [1.35, 9.315, 8.582], [3.165, 1.048, 11.68], [9.675, 10.295, 10.44], [0.038, 4.767, 13.506], [2.081, 4.222, 8.082], [1.308, 1.248, 7.857], [0.946, 4.78, 7.074], [2.177, 1.953, 5.473], [2.74, 2.629, 11.967], [8.712, 1.345, 8.18], [7.958, 8.602, 14.008], [7.343, 9.203, 7.12], [6.665, 4.953, 6.58], [8.07, 3.856, 12.65], [1.139, 9.95, 5.993], [6.875, 1.077, 12.865], [4.135, 5.721, 9.65], [8.544, 0.18, 9.304], [5.803, 9.532, 7.512], [6.145, 2.661, 8.051], [0.892, 7.412, 6.732], [7.179, 6.339, 8.739], [10.071, 2.53, 12.245], [1.606, 3.694, 9.578], [9.982, 9.255, 11.695], [2.012, 0.276, 8.968], [4.918, 3.121, 5.735], [3.36, 5.103, 10.973], [10.025, 1.533, 5.891], [2.038, 0.648, 10.537], [1.81, 9.78, 13.739], [5.436, 4.759, 9.357], [3.613, 2.255, 6.246], [5.064, 7.028, 10.057], [7.072, 6.631, 16.985], [2.005, 9.679, 23.678], [9.011, 8.008, 24.808], [0.272, 5.571, 23.2], [0.345, 6.33, 21.315], [8.985, 2.677, 22.642], [8.446, 2.533, 17.196], [9.021, 4.582, 23.705], [7.296, 5.894, 18.971], [5.313, 7.851, 20.862], [7.262, 6.763, 24.936], [9.171, 2.093, 20.585], [7.286, 1.224, 22.397], [5.509, 1.616, 24.382], [9.661, 1.037, 16.301], [5.465, 7.302, 18.96], [6.433, 9.341, 16.897], [7.218, 6.94, 21.086], [1.387, 7.426, 19.117], [3.752, 0.28, 24.215], [7.253, 0.28, 24.227], [5.509, 8.016, 24.802], [0.123, 5.461, 16.059], [3.756, 6.416, 21.228], [1.894, 1.334, 20.75], [2.285, 3.664, 16.428], [3.764, 9.202, 25.518], [1.833, 4.306, 19.652], [9.012, 1.612, 24.398], [0.014, 0.313, 20.484], [3.849, 0.562, 20.326], [5.3, 7.625, 16.889], [3.772, 5.575, 23.198], [4.897, 4.165, 17.222], [2.011, 1.616, 24.38], [5.962, 4.721, 19.799], [2.0, 7.109, 23.001], [8.447, 5.616, 15.811], [3.745, 3.653, 22.039], [0.269, 3.675, 21.987], [3.422, 9.033, 20.74], [2.016, 2.556, 22.523], [5.522, 4.588, 23.695], [8.049, 4.482, 17.639], [0.251, 0.278, 24.225], [5.502, 7.108, 22.996], [3.761, 6.761, 24.939], [8.678, 7.77, 18.871], [0.257, 9.198, 25.527], [3.811, 1.13, 22.379], [7.254, 0.722, 20.318], [7.251, 9.201, 25.527], [3.506, 1.667, 18.695], [2.021, 4.586, 23.697], [0.262, 6.757, 24.945], [7.273, 3.729, 22.174], [7.277, 5.572, 23.198], [0.175, 10.474, 18.545], [4.196, 1.908, 15.396], [10.329, 2.859, 18.141], [5.511, 9.681, 23.666], [4.259, 3.903, 15.408], [0.441, 8.938, 21.165], [10.434, 3.939, 19.833], [9.217, 7.608, 20.803], [5.533, 2.702, 22.583], [2.008, 8.011, 24.807], [7.759, 0.973, 18.407], [0.409, 8.339, 16.655], [0.153, 1.19, 22.476], [9.014, 7.105, 23.0], [9.005, 9.675, 23.681], [2.004, 7.607, 21.042], [8.072, 10.044, 14.812], [5.758, 9.847, 20.41], [2.366, 8.262, 13.629], [5.466, 4.041, 13.685], [1.468, 1.354, 16.921], [1.581, 10.397, 15.206], [9.035, 5.368, 19.962], [4.878, 6.187, 15.418], [4.419, 8.796, 15.374], [8.642, 9.802, 20.677], [8.794, 3.581, 15.378], [2.688, 9.792, 17.848], [1.876, 8.242, 17.608], [8.705, 7.675, 15.138], [7.103, 1.748, 15.796], [1.114, 4.356, 15.056], [3.152, 7.144, 17.082], [2.675, 4.987, 14.328], [5.452, 1.966, 20.567], [5.644, 0.267, 15.055], [8.93, 1.683, 14.069], [8.726, 9.43, 17.165], [4.742, 0.761, 11.357], [4.045, 3.883, 19.194], [4.317, 7.268, 13.722], [2.977, 0.201, 13.03]]}, "structure_after_r2SCAN": {"cell_angstrom": [10.5, 10.5, 31.0], "elements": "Si O Si O O O O Si Si Si O Si Si O O O O O Si O O O Si Si O O Si O O Si Si O Si O O O O O Si O O Si O O O O O Si Si O O O O Si Si O O O O O O Si Si O O O O Si O Si O O O Hf Hf O Hf Hf O Hf Hf O O O O O O O O O Hf Hf Hf O O O O O O O Hf Hf Hf Hf O O O O Hf O O O Hf O O Hf O O O O O Hf O O O O O Hf O O O O Hf O Hf Hf Hf Hf O O O O O Hf O O O O Th O O O O O O O Mo O O Mo O O O Th Th Th O Th Th O", "tags": "11111001000011011001110101010110000100111000010100101100000111001011101122211121121121111122211112121112121211111212221211212212111211111211122111111111111111111111111111", "positions_angstrom": [[6.709, 6.574, 10.258], [8.644, 9.06, 12.477], [2.84, 3.588, 10.658], [3.993, 2.774, 9.82], [7.182, 0.363, 10.196], [4.228, 0.771, 6.42], [3.615, 0.023, 8.775], [9.721, 6.763, 10.379], [8.544, 1.323, 6.536], [1.654, 8.799, 7.04], [7.317, 7.693, 6.517], [6.32, 3.353, 6.572], [6.777, 4.881, 12.977], [6.419, 2.739, 10.674], [10.498, 6.438, 8.961], [6.403, 5.691, 11.586], [9.752, 5.273, 10.997], [3.289, 8.769, 6.871], [4.272, 9.977, 7.39], [8.163, 7.278, 10.612], [0.42, 10.169, 12.722], [7.336, 5.932, 14.038], [1.027, 1.058, 6.252], [5.506, 3.181, 9.438], [3.034, 5.487, 8.437], [6.306, 8.627, 13.547], [7.544, 6.204, 7.16], [0.072, 7.962, 11.087], [8.376, 9.32, 8.4], [6.34, 1.225, 11.298], [9.688, 4.274, 12.246], [3.107, 3.1, 7.546], [0.102, 6.146, 7.382], [7.594, 2.522, 5.988], [7.888, 10.376, 6.12], [0.728, 2.954, 14.788], [9.104, 5.886, 6.853], [1.35, 9.315, 8.582], [3.182, 1.077, 11.647], [9.718, 10.399, 10.388], [-0.007, 5.066, 13.428], [2.081, 4.222, 8.082], [1.308, 1.248, 7.857], [0.946, 4.78, 7.074], [2.177, 1.953, 5.473], [2.762, 2.647, 11.965], [8.712, 1.345, 8.18], [7.885, 8.806, 13.89], [7.343, 9.203, 7.12], [6.665, 4.953, 6.58], [8.084, 3.96, 12.605], [1.139, 9.95, 5.993], [6.896, 1.203, 12.797], [4.15, 5.74, 9.625], [8.544, 0.18, 9.304], [5.803, 9.532, 7.512], [6.145, 2.661, 8.051], [0.892, 7.412, 6.732], [7.179, 6.339, 8.739], [10.158, 2.754, 12.201], [1.609, 3.703, 9.581], [9.981, 9.376, 11.656], [2.012, 0.276, 8.968], [4.918, 3.121, 5.735], [3.389, 5.12, 10.954], [10.025, 1.533, 5.891], [2.044, 0.67, 10.526], [1.721, 9.93, 13.713], [5.395, 4.769, 9.258], [3.613, 2.255, 6.246], [5.057, 7.077, 10.008], [6.932, 6.838, 16.798], [1.821, 10.114, 23.389], [8.827, 8.442, 24.519], [0.088, 6.006, 22.911], [0.19, 6.768, 21.048], [8.799, 3.112, 22.36], [8.373, 2.854, 17.02], [8.837, 5.016, 23.416], [7.141, 6.217, 18.799], [5.124, 8.253, 20.591], [7.078, 7.197, 24.647], [8.977, 2.505, 20.312], [7.101, 1.642, 22.114], [5.326, 2.05, 24.093], [9.591, 1.344, 16.134], [5.288, 7.658, 18.711], [6.336, 9.613, 16.672], [7.024, 7.358, 20.834], [1.288, 7.777, 18.842], [3.568, 0.715, 23.926], [7.07, 0.714, 23.938], [5.325, 8.451, 24.512], [0.084, 5.787, 15.955], [3.572, 6.826, 20.947], [1.721, 1.742, 20.483], [2.304, 4.09, 16.371], [3.58, 9.637, 25.229], [1.64, 4.71, 19.437], [8.828, 2.046, 24.109], [-0.16, 0.723, 20.23], [3.682, 0.951, 20.054], [5.214, 7.904, 16.655], [3.588, 6.009, 22.909], [4.969, 4.385, 17.015], [1.827, 2.05, 24.091], [5.757, 5.115, 19.624], [1.816, 7.543, 22.712], [8.408, 5.891, 15.684], [3.56, 4.073, 21.76], [0.081, 4.098, 21.71], [3.264, 9.454, 20.534], [1.831, 2.982, 22.225], [5.338, 5.023, 23.406], [8.076, 4.789, 17.575], [0.067, 0.712, 23.936], [5.318, 7.542, 22.707], [3.578, 7.195, 24.65], [8.54, 8.098, 18.625], [0.073, 9.632, 25.238], [3.635, 1.546, 22.091], [7.069, 1.112, 20.059], [7.067, 9.635, 25.238], [3.314, 2.068, 18.423], [1.837, 5.02, 23.408], [0.078, 7.191, 24.656], [7.085, 4.146, 21.915], [7.093, 6.007, 22.909], [0.102, 10.818, 18.337], [4.055, 2.161, 15.25], [10.267, 3.152, 17.936], [5.327, 10.115, 23.377], [4.232, 4.148, 15.245], [0.276, 9.363, 20.898], [10.248, 4.35, 19.562], [9.045, 8.023, 20.562], [5.347, 3.132, 22.289], [1.824, 8.446, 24.518], [7.631, 1.293, 18.175], [0.305, 8.69, 16.436], [-0.032, 1.622, 22.196], [8.831, 7.539, 22.711], [8.821, 10.11, 23.392], [1.835, 8.036, 20.764], [8.055, 10.25, 14.677], [5.585, 10.24, 20.124], [2.118, 8.371, 13.66], [5.479, 4.149, 13.565], [1.444, 1.719, 16.793], [1.506, 10.684, 15.1], [8.838, 5.77, 19.868], [4.81, 6.438, 15.196], [4.3, 9.065, 15.147], [8.461, 10.194, 20.404], [8.727, 3.859, 15.264], [2.644, 10.089, 17.682], [1.804, 8.57, 17.334], [8.638, 7.882, 15.006], [7.048, 1.989, 15.606], [1.118, 4.709, 14.963], [3.046, 7.42, 16.822], [2.654, 5.267, 14.133], [5.266, 2.367, 20.274], [5.571, 0.535, 14.892], [8.94, 1.887, 13.97], [8.652, 9.772, 16.998], [4.762, 0.775, 11.341], [3.858, 4.293, 18.904], [4.157, 7.537, 13.548], [3.002, 0.173, 12.965]]}, "run_times": ["melt and quench of 2 cells with the learned potential PET-MAD, 64 runs (170 atoms): 2,316 to 6,025 s each on 4 vCPUs (AMD EPYC, Intel Xeon).", "r²SCAN relaxation, 127 runs (170 atoms): 137 to 1,621 s each on 16 vCPUs (AMD EPYC, Intel Xeon).", "HSE06 single point, 4 runs (170 atoms): 528 to 2,302 s each on 16 vCPUs (AMD EPYC, Intel Xeon)."]}